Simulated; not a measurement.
{"formula": "FrSnSbTe3", "space_group": "P2_1/m", "property": "electric field gradients and quadrupole couplings", "method": {"name": "r²SCAN+rVV10", "program": "dft", "known_error": "In our tests on 74 crystals, 83 quadrupole couplings of various elements lay typically 10% from the measured ones, and within 25% four times in five, though small ones can be far off."}, "notes": ["The gradients are for atoms at rest. Vzz is the tensor's principal value of largest size. A coupling is the size of eQVzz/h, for the isotope's tabulated quadrupole moment Q (Stone, IAEA, INDC(NDS)-0833, 2021). A site's number counts its element's sites in the structure's order.", "Spin–orbit coupling is left out, which can move the gradients at and beside Sn, Sb and Te. In our tests it moved some heavy elements' by next to nothing, and Bi's in Bi₂Se₃ by over half.", "We haven't compared a gradient at Fr with measurement, so the known error doesn't cover it.", "The remaining notes are on the crystal's structure and ground state.", "Nearly all the compounds of Fr from which the hull is built are copies of like elements' compounds, so a missing competing phase is likelier than usual.", "Without spin–orbit coupling, a narrow gap in r²SCAN+rVV10 of a compound of Sb, Te, Hg or Tl can be too wide as well as too narrow.", "With spin–orbit coupling a gap in r²SCAN+rVV10 is usually too narrow, so it needn't be nearer the real one than the gap without."], "caution": "Some of these results are doubtful; see the notes after them.", "values": {"sites": {"Fr": {"Vzz_1e21_V_per_m2": -13.2, "asymmetry": 0.9}, "Sn": {"Vzz_1e21_V_per_m2": -9.89, "asymmetry": 0.06}, "Sb": {"Vzz_1e21_V_per_m2": -2.23, "asymmetry": 0.65, "Vzz_axis": "at 24° to its shortest bond (to Te)", "isotope": "121Sb", "quadrupole_coupling_size_MHz": 29.2, "highest_NQR_line_MHz": 8.2}, "Te1": {"Vzz_1e21_V_per_m2": 13.6, "asymmetry": 0.14}, "Te2": {"Vzz_1e21_V_per_m2": 7.79, "asymmetry": 0.56}, "Te3": {"Vzz_1e21_V_per_m2": -14.0, "asymmetry": 0.82}}}, "structure": {"cell": {"a": 9.871, "b": 4.396, "c": 12.185, "beta": 112.85}, "sites": [["Fr", "2e", 0.2243, 0.25, 0.2717], ["Sn", "2e", 0.1268, 0.25, 0.5525], ["Sb", "2e", 0.6302, 0.25, 0.1524], ["Te", "2e", 0.1318, 0.25, 0.789], ["Te", "2e", 0.603, 0.25, 0.9036], ["Te", "2e", 0.6595, 0.25, 0.4229]], "relaxed_in": "r²SCAN+rVV10", "starting_structure": "a guess, made by putting other elements into another crystal's structure, with its cell estimated from like compounds, by learned potentials and a fit to DFT's volumes"}, "ground_state": {"method": "r²SCAN+rVV10", "program": "dft", "energy_above_hull_meV_per_atom": 4, "magnetic_order": "none"}, "notes_on_the_results": {"notes": ["By Löwdin's projections, Sb's p orbital along the axis of Vzz holds 0.88 electrons, and the two across it 0.88 each on average. These counts move charge from anions to cations, so they compare only between sites with like neighbours, and to about 0.03 electron. In our tests an imbalance of under 0.2 electron followed the gradient poorly.", "Where the asymmetry is near 1, Vzz's sign and axis say little."]}, "run_times": {"this_property": ["r²SCAN+rVV10 single point with electric field gradients (12 atoms, 72 k-points): 28 s on 16 vCPUs (Intel Xeon).", "r²SCAN+rVV10 single point (12 atoms, 72 k-points): 29 s on 16 vCPUs (Intel Xeon).", "Together these used 15 vCPU-minutes."]}}